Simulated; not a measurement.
{"formula": "Ba2ZnBiSb", "space_group": "Cmc2_1", "property": "electric field gradients and quadrupole couplings", "method": {"name": "r²SCAN+rVV10", "program": "dft", "known_error": "In our tests on 74 crystals, 83 quadrupole couplings of various elements lay typically 10% from the measured ones, and within 25% four times in five, though small ones can be far off."}, "notes": ["The gradients are for atoms at rest. Vzz is the tensor's principal value of largest size. A coupling is the size of eQVzz/h, for the isotope's tabulated quadrupole moment Q (Stone, IAEA, INDC(NDS)-0833, 2021, and for Bi arXiv:2503.19488). A site's number counts its element's sites in the structure's order. The gradients are calculated with harder PAW data than usual, which can change the gradients at elements other than Bi by about a tenth.", "Spin–orbit coupling is left out, which can move the gradients at and beside Bi and Sb. In our tests it moved some heavy elements' by next to nothing, and Bi's in Bi₂Se₃ by over half.", "The remaining notes are on the crystal's structure and ground state.", "The ground state's two gaps alone don't show whether spin–orbit coupling has inverted the bands.", "Without spin–orbit coupling, the gap in r²SCAN+rVV10 of a compound of Pb, Bi or Po can be far wider than the real one, as it is in PbTe and Bi₂Te₃.", "With spin–orbit coupling a gap in r²SCAN+rVV10 is usually too narrow, unless the bands are inverted, so it needn't be nearer the real one than the gap without."], "caution": "Some of these results are doubtful; see the notes after them.", "structure": {"cell": {"a": 4.851, "b": 18.226, "c": 8.313}, "sites": [["Ba", "4a", 0, 0.0302, 0], ["Ba", "4a", 0, 0.2066, 0.307], ["Zn", "4a", 0, 0.4148, 0.1421], ["Bi", "4a", 0, 0.1629, 0.7134], ["Sb", "4a", 0, 0.4379, 0.7938]], "relaxed_in": "r²SCAN+rVV10", "starting_structure": "a calculated one from the Open Quantum Materials Database"}, "values": {"sites": {"Ba1": {"Vzz_1e21_V_per_m2": 5.63, "asymmetry": 0.12, "isotope": "137Ba", "quadrupole_coupling_size_MHz": 32.2, "highest_NQR_line_MHz": 16.1}, "Ba2": {"Vzz_1e21_V_per_m2": 7.72, "asymmetry": 0.38, "isotope": "137Ba", "quadrupole_coupling_size_MHz": 44.0, "highest_NQR_line_MHz": 22.5}, "Zn": {"Vzz_1e21_V_per_m2": -1.59, "asymmetry": 0.58, "isotope": "67Zn", "quadrupole_coupling_size_MHz": 4.7, "highest_NQR_line_MHz": 1.33}, "Bi": {"Vzz_1e21_V_per_m2": -40.5, "asymmetry": 0.76, "Vzz_axis": "at 85° to its shortest bond (to Zn)", "isotope": "209Bi", "quadrupole_coupling_size_MHz": 413, "highest_NQR_line_MHz": 65.5}, "Sb": {"Vzz_1e21_V_per_m2": -22.5, "asymmetry": 0.97, "isotope": "121Sb", "quadrupole_coupling_size_MHz": 296, "highest_NQR_line_MHz": 78.7}}}, "ground_state": {"method": "r²SCAN+rVV10", "program": "dft", "energy_above_hull_meV_per_atom": 60, "magnetic_order": "none"}, "notes_on_the_results": {"notes": ["By Löwdin's projections, Bi's p orbital along the axis of Vzz holds 1.42 electrons, and the two across it 1.34 each on average. These counts move charge from anions to cations, so they compare only between sites with like neighbours, and to about 0.03 electron. In our tests an imbalance of under 0.2 electron followed the gradient poorly.", "Where the asymmetry is near 1, Vzz's sign and axis say little."]}, "run_times": {"this_property": ["r²SCAN+rVV10 single point with electric field gradients (10 atoms, 144 k-points, 800 eV cutoff): 2.9 min on 4 vCPUs (AMD EPYC).", "r²SCAN+rVV10 single point (10 atoms, 144 k-points): 54 s on 4 vCPUs (AMD EPYC).", "Together these used 15 vCPU-minutes."]}}